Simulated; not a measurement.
{"formula": "CdGe2O5", "space_group": "P-1", "property": "Bader charges", "method": {"name": "r²SCAN, with Bader's analysis of the density", "program": "our DFT code", "known_error": "In our tests on over 100 crystals, our DFT code's and VASP's mean charges of an element differed by 0.01 e in the median, and by about 0.3 e at most, in perchlorates, where our DFT code's match a calculation with all the electrons."}, "notes": ["Sites are numbered by element in the order of the structure's list, and are given only where an element's atoms differ by 0.05 e or more.", "A Bader charge is not an oxidation state: in a salt it's usually smaller, and in an alloy it also counts how the atoms share the space.", "Our own script averages the atoms' charges, and gives any maximum of the density on a bond between two like atoms of a non-metal or metalloid to those atoms.", "The remaining notes are on the crystal's structure and ground state.", "The gap of an oxide of Zn, Cd, In or tetravalent Sn in r²SCAN is often half the real one."], "values": {"mean_charges_e": {"Cd": 1.4, "Ge": 2.53, "O": -1.29}, "charges_of_unlike_sites_e": {"Ge1": 2.59, "Ge2": 2.6, "Ge3": 2.47}, "mean_basin_volumes_Å3": {"Cd": 14.0, "Ge": 6.8, "O": 12.5}}, "structure": {"cell": {"a": 5.347, "b": 5.537, "c": 6.925, "alpha": 105.39, "beta": 102.05, "gamma": 106.88}, "sites": [["Cd", "2i", 0.3384, 0.6894, 0.2326], ["Ge", "1a", 0, 0, 0], ["Ge", "1b", 0, 0, 0.5], ["Ge", "2i", 0.3136, 0.6802, 0.749], ["O", "2i", 0.0645, 0.6765, 0.8799], ["O", "2i", 0.0848, 0.9441, 0.2513], ["O", "2i", 0.2767, 0.3546, 0.6006], ["O", "2i", 0.2907, 0.8734, 0.5878], ["O", "2i", 0.3767, 0.2199, 0.0503]], "relaxed_in": "r²SCAN", "starting_structure": "a calculated one from the Materials Project"}, "ground_state": {"method": "r²SCAN", "program": "our DFT code", "energy_above_hull_meV_per_atom": 7, "magnetic_order": "none"}, "run_times": {"this_property": ["Our DFT code, r²SCAN single point with Bader charges (16 atoms, 245 k-points): 15 s on 16 vCPUs (AMD EPYC)."]}}